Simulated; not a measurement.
{"formula": "SrP8N14", "space_group": "Cmcm", "property": "elastic stiffness", "method": {"name": "r²SCAN, from the stresses under strains of about 1% with the atoms relaxed, at 0 K", "program": "dft", "known_error": "In our tests of r²SCAN on semiconductors and insulators without moments, the bulk modulus was typically 6% from the measured one (167 crystals), and the shear modulus 4%, mostly too high (57)."}, "notes": ["The constants are the independent ones, in Voigt's notation, with x along a and y in the plane of a and b.", "The first three moduli are a polycrystal's, as Hill's means of Reuss's and Voigt's bounds, and they give the sound speeds and the Debye temperature. The hydrostatic bulk modulus is a single crystal's, in the limit of zero pressure. The minimum conductivity is Cahill's estimate of what vibrations alone would carry in the same solid fully disordered, at high temperature, and isn't the crystal's.", "An elastically stable crystal can still have unstable vibrations.", "The remaining notes are on the crystal's structure and ground state.", "The gap in r²SCAN is typically 20 to 30% too narrow, by our tests."], "structure": {"cell": {"a": 8.62, "b": 5.121, "c": 24.476}, "sites": [["Sr", "4a", 0, 0, 0], ["P", "16h", 0.1658, 0.2185, 0.1889], ["P", "16h", 0.1728, 0.4739, 0.5895], ["N", "8f", 0, 0.1247, 0.1706], ["N", "8f", 0, 0.3811, 0.5759], ["N", "8g", 0.2072, 0.2499, 0.25], ["N", "16h", 0.207, 0.2387, 0.0658], ["N", "16h", 0.2069, 0.4928, 0.6587]], "relaxed_in": "r²SCAN", "starting_structure": "a calculated one from the Open Quantum Materials Database"}, "values": {"bulk_modulus_GPa": 134, "shear_modulus_GPa": 77.8, "young_modulus_GPa": 196, "poisson_ratio": 0.26, "elastically_stable": true, "elastic_constants_GPa": {"C11": 294, "C12": 95.0, "C13": 62.5, "C22": 292, "C23": 55.8, "C33": 216, "C44": 55.6, "C55": 54.2, "C66": 100}, "density_g_per_cm3": 3.27, "hydrostatic_bulk_modulus_GPa": 132, "bulk_modulus_bounds_GPa": [132, 137], "shear_modulus_bounds_GPa": [74.4, 81.2], "universal_anisotropy_index": 0.5, "bulk_over_shear_modulus": 1.72, "young_moduli_along_x_y_z_GPa": [254, 255, 198], "linear_compressibilities_along_x_y_z_per_TPa": [1.97, 2.11, 3.51], "longitudinal_sound_speed_km_per_s": 8.53, "transverse_sound_speed_km_per_s": 4.88, "mean_sound_speed_km_per_s": 5.42, "debye_temperature_K": 710, "minimum_lattice_thermal_conductivity_W_per_m_K": 2.0}, "ground_state": {"method": "r²SCAN", "program": "dft", "energy_above_hull_meV_per_atom": 0, "magnetic_order": "none"}, "run_times": {"this_property": ["r²SCAN relaxation in a fixed cell for the elastic constants, 7 runs (46 atoms, 36 k-points): from 23 s (4 steps) to 51 s (6 steps) on 16 vCPUs (AMD EPYC), summing to 4.2 min."]}}